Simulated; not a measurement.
{"material": "amorphous Sn₅₉Mg₂₁Si₂₀ oxide", "family": "amorphous oxide semiconductors", "design": {"base": "Sn", "second": "Mg", "second_percent": 21, "third": "Si", "third_percent": 20, "fourth": null, "fourth_percent": 0}, "nominal_atomic_percent": {"Mg": 7.53, "O": 64.16, "Si": 7.17, "Sn": 21.15}, "method": "One cell of this glass, which learned potentials quenched from the melt and DFT then relaxed. One cell's values scatter about the glass's. Springs kept the hot anions from pairing. So fast a quench leaves more disorder than a real glass has, and the composition may really crystallise or unmix. VASP then calculated the cells in r²SCAN+rVV10 at one k-point, without spin. A cell counts as relaxed if no force is over 0.15 eV/Å. A learned potential proposes how the ions follow a strain or a field, and directions in which it slides are pinned. That can leave one cell's modulus a fifth too high. The moduli are Voigt's averages, an upper bound. Neighbours are counted within 1.32 times the cation's usual distance to its three nearest anions, and their means are over the cations. The mean bond length averages each kind of bond's median. The formation energy is from the elements' crystals and molecules, whose runs had their own cutoff and k-meshes, with no correction. The electrons' responses are plain r²SCAN's. The spectrum is of independent electrons on a finer mesh, with the empty bands raised by HSE06's shift. Tauc's line is fitted where α is 30,000 to 200,000 per cm, and no gap is given where it ends well below the cells' lowest transitions. The index is at 633 nm, from ε∞ in a finite field, with that spectrum's dispersion.", "check_against_measurements": {"summary": "Against measurements on dense films and bulk glasses of oxides and oxynitrides, this method's mean error, and its root-mean-square error in a change, were: density 1% low and 5% (45 cases); Young's modulus 18% low and 21% (29 cases); index 1% high and 3% (34 cases); dielectric constant κ 3% low and 37% (76 cases); Tauc gap 13% low and 23% (31 cases, and 1 with no value). Over amorphous materials of all sorts, they were 1% high and 2% for 50 bond lengths, and 1% high and 13% for 53 coordination numbers. No formation energy or thermal conductivity was compared.", "properties": {"density": {"bar": "met", "least_change_taken_as_resolved": "12%"}, "Young's modulus": {"bar": "missed, with an error in a change of 21% (23% among films), against a bar of 11% and 64% for predicting no change", "least_change_taken_as_resolved": "26%"}, "refractive index": {"bar": "missed, with an error in a change of 4.1% among films, against a bar of 3.5% and 19% for predicting no change", "least_change_taken_as_resolved": "7%"}, "dielectric constant κ": {"bar": "missed, with an error in a change of 37% (45% among films), against a bar of 15% and 90% for predicting no change", "least_change_taken_as_resolved": "57%"}, "mean bond length": {"bar": "missed, with an error in a change of 2.7% among films, against a bar of 2% and 22% for predicting no change", "least_change_taken_as_resolved": "4%"}, "mean coordination number": {"bar": "missed, with an error in a change of 13% (15% among films), against a bar of 10% and 69% for predicting no change", "least_change_taken_as_resolved": "17%"}}}, "atoms_in_the_cell": {"Mg": 8, "O": 64, "Si": 7, "Sn": 21}, "density_g_per_cm3": 5.235, "youngs_modulus_gpa": 117.328, "mean_coordination": 5.333, "mean_bond_length_angstrom": 1.993, "formation_energy_ev_per_atom": -2.204, "static_dielectric_constant": 11.791, "refractive_index": 1.879, "bulk_modulus_gpa": 96.508, "shear_modulus_gpa": 45.217, "electronic_dielectric_constant": 3.418, "hse06_gap_between_levels_at_gamma_ev": 3.316, "failures": [], "structure_from_the_learned_potential": {"cubic_cell_side_angstrom": 10.755, "positions_angstrom": {"Mg": [[2.443, 9.172, 10.223], [8.077, 9.513, 0.939], [7.834, 2.421, 5.601], [10.629, 3.952, 6.965], [10.408, 9.161, 7.995], [2.666, 0.738, 4.54], [2.84, 3.901, 8.943], [6.854, 4.537, 3.356]], "O": [[2.772, 9.375, 4.745], [10.082, 2.472, 3.533], [4.082, 7.575, 6.498], [3.66, 5.781, 8.622], [8.215, 4.367, 4.901], [8.801, 4.659, 7.654], [6.189, 9.245, 5.245], [7.364, 4.452, 10.529], [9.714, 5.22, 10.539], [4.281, 0.648, 6.197], [4.561, 6.06, 0.383], [3.448, 2.908, 7.315], [0.901, 10.405, 10.61], [4.835, 3.947, 9.746], [2.333, 1.933, 9.421], [1.851, 0.146, 2.745], [3.709, 5.468, 2.986], [9.917, 10.22, 6.143], [1.118, 8.215, 6.577], [7.205, 6.498, 2.484], [3.128, 9.727, 8.086], [0.1, 0.394, 8.23], [9.286, 1.937, 10.55], [1.587, 4.882, 10.477], [10.689, 3.192, 8.799], [7.252, 0.771, 6.765], [0.708, 2.581, 0.944], [6.652, 10.458, 10.601], [6.271, 3.76, 6.662], [7.862, 0.836, 4.216], [8.493, 8.546, 4.253], [1.028, 4.63, 2.503], [4.982, 1.428, 0.939], [7.14, 2.255, 9.234], [9.936, 6.399, 3.849], [8.549, 9.7, 8.734], [4.428, 0.238, 3.437], [9.507, 0.057, 1.713], [6.0, 2.688, 4.243], [4.883, 0.718, 9.139], [3.105, 2.664, 4.36], [9.752, 7.437, 8.74], [3.661, 4.94, 5.561], [9.768, 2.164, 6.376], [2.131, 6.845, 4.599], [2.008, 8.508, 1.497], [1.647, 7.671, 9.291], [0.329, 8.768, 4.022], [4.607, 8.0, 3.192], [1.177, 5.413, 7.764], [7.754, 7.705, 10.75], [6.09, 9.219, 8.124], [7.318, 2.012, 1.713], [7.775, 7.306, 6.789], [1.491, 0.966, 6.215], [5.645, 4.149, 1.807], [6.14, 6.249, 4.745], [6.238, 6.261, 8.846], [6.736, 9.734, 2.396], [4.053, 9.789, 0.474], [0.568, 4.383, 5.194], [8.688, 4.344, 2.138], [3.147, 3.767, 1.254], [9.756, 8.263, 1.888]], "Si": [[1.562, 8.333, 5.009], [5.072, 0.156, 10.673], [4.963, 5.587, 9.575], [10.67, 0.873, 6.661], [4.257, 4.93, 1.545], [9.8, 7.906, 3.479], [1.539, 3.966, 1.069]], "Sn": [[4.717, 9.489, 6.704], [4.623, 3.053, 5.723], [3.039, 1.003, 7.806], [4.164, 6.66, 4.649], [7.661, 7.826, 8.723], [8.775, 3.567, 9.335], [0.313, 6.14, 9.453], [0.487, 9.842, 1.749], [6.12, 2.914, 0.197], [0.448, 1.511, 9.899], [8.19, 5.947, 0.871], [8.022, 10.131, 5.526], [7.321, 5.433, 6.457], [6.216, 0.945, 3.046], [9.341, 2.057, 1.8], [2.238, 4.426, 4.164], [9.919, 4.441, 3.761], [7.023, 0.282, 8.669], [6.603, 8.091, 3.528], [2.453, 6.996, 7.579], [3.418, 9.55, 2.51]]}}, "structure_relaxed_by_dft": {"cubic_cell_side_angstrom": 10.742, "positions_angstrom": {"Mg": [[2.44, 9.149, 10.217], [8.061, 9.498, 0.938], [7.809, 2.426, 5.61], [10.616, 3.952, 6.957], [10.392, 9.147, 7.973], [2.655, 0.747, 4.519], [2.84, 3.892, 8.943], [6.846, 4.537, 3.362]], "O": [[2.772, 9.37, 4.747], [10.083, 2.459, 3.539], [4.075, 7.571, 6.481], [3.659, 5.773, 8.597], [8.207, 4.362, 4.906], [8.787, 4.657, 7.651], [6.175, 9.238, 5.237], [7.365, 4.457, 10.511], [9.725, 5.208, 10.552], [4.279, 0.662, 6.184], [4.555, 6.053, 0.374], [3.434, 2.91, 7.313], [0.896, 10.384, 10.603], [4.829, 3.936, 9.732], [2.333, 1.926, 9.418], [1.843, 0.143, 2.736], [3.71, 5.468, 2.984], [9.905, 10.207, 6.129], [1.102, 8.209, 6.57], [7.203, 6.492, 2.486], [3.121, 9.71, 8.066], [0.104, 0.392, 8.22], [9.276, 1.925, 10.539], [1.597, 4.862, 10.455], [10.688, 3.191, 8.79], [7.234, 0.773, 6.753], [0.705, 2.574, 0.948], [6.644, 10.448, 10.587], [6.264, 3.758, 6.659], [7.851, 0.845, 4.211], [8.481, 8.545, 4.236], [1.026, 4.634, 2.498], [4.974, 1.431, 0.944], [7.138, 2.253, 9.217], [9.925, 6.388, 3.875], [8.54, 9.695, 8.713], [4.419, 0.245, 3.433], [9.492, 0.044, 1.722], [5.988, 2.697, 4.236], [4.873, 0.722, 9.123], [3.101, 2.668, 4.353], [9.738, 7.429, 8.749], [3.658, 4.938, 5.565], [9.745, 2.165, 6.381], [2.123, 6.835, 4.598], [2.005, 8.482, 1.497], [1.654, 7.653, 9.282], [0.328, 8.762, 4.003], [4.596, 7.995, 3.191], [1.165, 5.412, 7.742], [7.725, 7.693, 10.736], [6.076, 9.207, 8.107], [7.317, 2.008, 1.706], [7.791, 7.308, 6.774], [1.492, 0.967, 6.202], [5.65, 4.152, 1.803], [6.135, 6.247, 4.746], [6.238, 6.247, 8.813], [6.721, 9.729, 2.389], [4.047, 9.775, 0.474], [0.574, 4.365, 5.192], [8.679, 4.333, 2.143], [3.149, 3.752, 1.262], [9.738, 8.224, 1.874]], "Si": [[1.554, 8.328, 5.002], [5.061, 0.159, 10.66], [4.96, 5.578, 9.553], [10.657, 0.873, 6.649], [4.255, 4.924, 1.542], [9.784, 7.888, 3.473], [1.542, 3.957, 1.071]], "Sn": [[4.703, 9.484, 6.68], [4.614, 3.046, 5.723], [3.029, 1.001, 7.795], [4.163, 6.652, 4.644], [7.649, 7.822, 8.708], [8.774, 3.56, 9.329], [0.317, 6.127, 9.442], [0.483, 9.812, 1.754], [6.122, 2.912, 0.194], [0.45, 1.502, 9.893], [8.192, 5.944, 0.875], [8.009, 10.122, 5.516], [7.312, 5.435, 6.456], [6.203, 0.956, 3.037], [9.338, 2.048, 1.807], [2.238, 4.432, 4.16], [9.908, 4.43, 3.764], [7.008, 0.284, 8.655], [6.591, 8.086, 3.522], [2.447, 6.985, 7.558], [3.416, 9.543, 2.502]]}}, "run_times": ["melt and quench on the learned potential PET-MAD-S 1.6 (with VASP's single points, to correct its pressure), 6 runs (98 to 100 atoms): 1,893 to 3,497 s each on 16 vCPUs (AMD EPYC, Intel Xeon).", "r²SCAN+rVV10 relaxation in VASP, 6 runs (98 to 100 atoms): 267 to 1,116 s each on 16 vCPUs (AMD EPYC, Intel Xeon).", "r²SCAN response to a field in VASP, 4 runs (98 to 100 atoms): 1,711 to 2,300 s each on 16 vCPUs (AMD EPYC, Intel Xeon).", "r²SCAN+rVV10 force constants in VASP, 4 runs (98 to 100 atoms): 704 to 1,062 s each on 16 vCPUs (AMD EPYC).", "r²SCAN+rVV10 elastic constants in VASP, 6 runs (98 to 100 atoms): 780 to 2,091 s each on 16 vCPUs (AMD EPYC, Intel Xeon).", "HSE06 levels in VASP, 4 runs (98 to 100 atoms): 190 to 316 s each on 16 vCPUs (AMD EPYC).", "r²SCAN optical spectrum in VASP, 4 runs (98 to 100 atoms): 877 to 1,789 s each on 16 vCPUs (AMD EPYC, Intel Xeon)."]}